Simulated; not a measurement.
{"material": "amorphous Co₅₄B₂₆Fe₂₀", "nominal_atomic_percent": {"B": 26.0, "Co": 54.0, "Fe": 20.0}, "how_its_cells_were_made": "The learned potential PET-OMat-S 1.0 cooled 4 melts of about 100 atoms (starting temperature 2500 to 2700 K) at 69 to 74 K/ps, with its pressure corrected to DFT's, to 45% of their starting temperature, and then to 300 K in a few ps. VASP, in r²SCAN at one k-point, with collinear spin from a ferromagnetic start, then relaxed each glass's atoms and volume at 0 K. So fast a quench leaves more disorder than a real glass has, and the composition may really crystallise or unmix.", "cell": "Number 3 of 4. One cell's values scatter about the glass's.", "atoms_in_the_cell": {"B": 26, "Co": 54, "Fe": 20}, "structure": {"method": "A learned potential's quench, relaxed in r²SCAN by VASP.", "cubic_cell_side_angstrom": 9.864, "positions_angstrom": {"B": [[8.54, 9.68, 8.86], [8.69, 3.94, 0.28], [4.55, 7.25, 2.07], [1.88, 5.56, 6.14], [9.73, 5.94, 3.6], [5.87, 9.61, 0.64], [2.58, 0.63, 1.13], [7.57, 1.02, 5.75], [0.9, 1.98, 7.82], [6.29, 4.86, 7.13], [0.14, 7.71, 3.49], [1.08, 0.71, 3.94], [4.97, 0.36, 4.03], [3.99, 2.87, 5.95], [6.57, 5.59, 4.08], [4.74, 3.21, 0.87], [0.7, 8.8, 6.63], [3.93, 4.03, 2.99], [5.25, 0.98, 7.8], [0.11, 3.4, 3.15], [8.14, 5.98, 8.16], [1.9, 4.99, 0.51], [7.62, 7.73, 6.04], [0.9, 0.18, 0.5], [6.77, 1.73, 7.31], [2.86, 7.03, 2.45]], "Co": [[1.31, 7.47, 8.02], [7.9, 3.95, 8.23], [8.24, 2.59, 2.1], [0.12, 5.44, 7.24], [1.86, 2.59, 4.08], [7.83, 5.63, 6.15], [2.99, 2.69, 1.72], [3.12, 4.46, 4.86], [3.19, 7.11, 5.96], [0.56, 3.63, 1.22], [3.0, 0.62, 3.05], [3.37, 3.55, 9.2], [7.29, 8.35, 9.68], [6.36, 6.38, 2.23], [5.3, 7.17, 0.2], [4.99, 9.14, 8.76], [3.86, 7.28, 8.15], [4.09, 9.08, 1.36], [1.88, 6.61, 4.11], [6.61, 9.15, 4.83], [3.16, 0.85, 5.28], [0.05, 8.3, 0.13], [2.57, 9.2, 9.4], [0.64, 1.37, 2.1], [6.69, 3.4, 0.45], [1.76, 1.86, 9.64], [5.5, 1.4, 5.8], [2.1, 3.46, 6.78], [5.29, 5.04, 9.0], [6.37, 7.01, 7.82], [9.64, 3.24, 6.49], [2.62, 9.19, 7.08], [4.28, 1.34, 9.77], [7.97, 0.27, 1.34], [5.63, 4.19, 5.16], [8.17, 4.27, 4.1], [0.78, 6.52, 1.85], [3.28, 1.55, 7.57], [5.3, 3.06, 7.62], [9.24, 1.95, 4.44], [8.7, 1.41, 7.44], [0.63, 4.55, 4.82], [8.84, 7.82, 7.72], [3.94, 8.39, 3.86], [7.31, 5.8, 0.1], [8.56, 5.12, 2.02], [1.51, 8.87, 4.75], [2.68, 7.05, 0.44], [7.99, 7.11, 4.08], [0.57, 0.05, 8.31], [4.42, 2.41, 3.9], [8.91, 9.35, 5.66], [7.41, 3.08, 6.02], [9.72, 5.88, 9.61]], "Fe": [[2.35, 5.48, 8.42], [9.2, 1.83, 9.72], [6.97, 9.44, 7.3], [4.72, 9.03, 6.25], [6.07, 3.96, 2.7], [0.66, 3.79, 8.79], [4.41, 5.95, 3.66], [6.82, 1.14, 9.26], [6.92, 1.54, 3.79], [0.07, 7.04, 5.59], [1.98, 4.73, 2.7], [4.14, 5.08, 6.86], [5.67, 6.86, 5.53], [0.96, 1.04, 6.04], [1.49, 8.78, 2.19], [5.54, 1.44, 1.91], [6.27, 8.8, 2.55], [4.01, 5.19, 1.21], [8.5, 7.55, 1.78], [8.93, 9.59, 3.34]]}}, "density": {"method": "The volume that VASP's r²SCAN gave after the learned potential's quench.", "known_error": "Against 31 measured amorphous metals it was 3% high on average, and its root-mean-square error in a change was 9%.", "g_per_cm3": 7.93}}